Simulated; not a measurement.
{"formula": "GeAs", "space_group": "C2/m", "property": "one free layer's structure and bands, and the energy to peel it off the crystal", "method": {"name": "r²SCAN+rVV10, with HSE06 for the gap that is marked so", "program": "dft", "known_error": "In our tests its exfoliation energies lay within the wide scatter of measurements for three crystals and 35% under the one measurement for a fourth, the gaps of 11 monolayers were on average a fifth narrower than tunnelling spectra give on a substrate (which itself narrows them), and the ionisation energies of three dichalcogenides were within 0.15 eV of the usual values on a substrate, so that with the narrow gaps their affinities came out 0.4 to 0.6 eV too large, while wide-gap BN's ionisation energy was 1.5 eV too small. Those tests were all without HSE06."}, "notes": ["Here k is in the reciprocal vectors of the layer's cell.", "The layer's values leave out spin–orbit coupling.", "The layer was relaxed with about 14 Å of vacuum between its images, keeping its symmetry, and wasn't tested for distortions or unstable vibrations. Its cell is converged to about 0.3% by its stress, with any steps made between relaxations in fixed cells.", "The space group and the ground state are the bulk crystal's, as are the sizes of the errors in the later notes, though their warnings about the method hold for the layer too."], "caution": "Some of these results are doubtful; see the notes after them.", "structure": {"free_layer": {"layer_group_in_its_standard_setting": "c2/m11", "cell": {"a": 3.749, "b": 11.07, "gamma": 99.75}, "columns": ["element", "x", "y", "height_Å"], "atoms": [["Ge", 0.6815, 0.3631, -1.333], ["Ge", 0.321, 0.642, -1.118], ["Ge", 0.0539, 0.1078, -0.312], ["Ge", 0.9461, 0.8922, 0.312], ["Ge", 0.679, 0.358, 1.118], ["Ge", 0.3185, 0.6369, 1.333], ["As", 0.2291, 0.4582, -2.508], ["As", 0.5724, 0.1449, -1.842], ["As", 0.8865, 0.7729, -1.785], ["As", 0.1135, 0.2271, 1.785], ["As", 0.4276, 0.8551, 1.842], ["As", 0.7709, 0.5418, 2.508]], "relaxed_in": "r²SCAN+rVV10"}, "bulk_crystal": {"cell": {"a": 15.964, "b": 3.783, "c": 9.617, "beta": 102.86}, "sites": [["Ge", "4i", 0.0678, 0, 0.0901], ["Ge", "4i", 0.2576, 0, 0.7117], ["Ge", "4i", 0.3713, 0, 0.578], ["As", "4i", 0.034, 0, 0.3301], ["As", "4i", 0.3426, 0, 0.3171], ["As", "4i", 0.3433, 0, 0.9561]], "relaxed_in": "r²SCAN+rVV10", "starting_structure": "a calculated one from the Materials Project"}}, "values": {"exfoliation_energy_meV_per_Å2": 19.3, "exfoliation_energy_meV_per_atom": 67, "layer_band_gap_eV": 1.84, "layer_gap_is_direct": null, "layer_least_direct_gap_eV": 1.93, "layer_least_direct_gap_at": "k = (0, 0.5)", "layer_band_gap_hse06_eV": 2.18, "layer_ionisation_energy_eV": 5.51, "layer_electron_affinity_eV": 3.68, "layer_magnetic_order": "none", "layer_thickness_between_outermost_nuclei_Å": 5.02, "layer_strain_when_freed_percent": {"least": -1.2, "greatest": -0.9}, "layer_spacing_in_the_crystal_Å": 6.77, "shortest_contact_between_layers_Å": 3.47}, "ground_state": {"method": "r²SCAN+rVV10", "program": "dft", "energy_above_hull_meV_per_atom": 0, "magnetic_order": "none"}, "notes_on_the_results": {"notes": ["The layer's gap comes out indirect, with its valence top at k = (0, 0.5) and its conduction bottom at a point near k = (0.4, −0.2), but by under 0.1 eV, too little for the method to settle.", "In HSE06, by the DFT code, at the same positions and without spin–orbit coupling, the layer's gap is 2.18 eV, indirect by 0.14 eV. The crystal's gap in HSE06 is 0.95 eV.", "The shortest contact between the crystal's layers is As–As, which may be partly a chemical bond, unlike those in the van der Waals crystals of our tests.", "The remaining notes are on the crystal's structure and ground state.", "At its size, the gap in r²SCAN+rVV10 is typically 20 to 40% too narrow, by our tests, and can be under half the real one."]}, "run_times": {"this_property": ["r²SCAN+rVV10 single point, 11 runs (12 atoms, 144 k-points): 9 to 14 s each on 16 vCPUs (AMD EPYC), summing to 2.0 min.", "r²SCAN+rVV10 single point, 2 runs (12 atoms, cell with vacuum): 16 s (12 k-points) and 17 s (24 k-points) on 4 vCPUs (AMD EPYC).", "r²SCAN+rVV10 relaxation in a fixed cell, 4 runs (12 atoms, 24 k-points, cell with vacuum): from 11 s (4 steps) to 15 s (5 steps) on 16 vCPUs, summing to 53 s.", "r²SCAN+rVV10 single point with band energies, 2 runs (12 atoms, 12 k-points, cell with vacuum): 12 s (bands at 34 k-points) and 21 s (bands at 46 k-points) on 16 vCPUs (AMD EPYC).", "HSE06 single point with band energies (12 atoms, 12 k-points, bands at 3 k-points): 30 s on 32 vCPUs (AMD EPYC).", "HSE06 single point with band energies (12 atoms, 60 k-points, bands at 6 k-points): 44 s on 16 vCPUs (AMD EPYC).", "Together these used 85 vCPU-minutes."]}}